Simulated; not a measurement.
{"formula": "ZnWO4", "space_group": "P2/c", "property": "Bader charges", "method": {"name": "r²SCAN, with Bader's analysis of the density", "program": "our DFT code", "known_error": "In our tests on over 100 crystals, our DFT code's and VASP's mean charges of an element differed by 0.01 e in the median, and by about 0.3 e at most, in perchlorates, where our DFT code's match a calculation with all the electrons."}, "notes": ["Sites are numbered by element in the order of the structure's list, and are given only where an element's atoms differ by 0.05 e or more.", "A Bader charge is not an oxidation state: in a salt it's usually smaller, and in an alloy it also counts how the atoms share the space.", "Our own script averages the atoms' charges, and gives any maximum of the density on a bond between two like atoms of a non-metal or metalloid to those atoms.", "The values leave out spin–orbit coupling.", "The remaining notes are on the crystal's structure and ground state.", "In a wide-gap oxide of Ti, V, Nb, Ta, Mo or W, the gap in r²SCAN is typically 0 to 15% below the measured edge of absorption, by our tests."], "caution": "The crystal's structure or ground state is in some doubt; see the notes after the results.", "structure": {"cell": {"a": 4.675, "b": 5.725, "c": 4.912, "beta": 90.57}, "sites": [["Zn", "2e", 0, 0.1797, 0.25], ["W", "2f", 0.5, 0.683, 0.25], ["O", "4g", 0.2438, 0.124, 0.5969], ["O", "4g", 0.2832, 0.394, 0.0635]], "relaxed_in": "r²SCAN", "starting_structure": "a measured one from the Crystallography Open Database"}, "values": {"mean_charges_e": {"Zn": 1.46, "W": 3.11, "O": -1.14}, "charges_of_unlike_sites_e": {"O1": -1.1, "O2": -1.19}, "mean_basin_volumes_Å3": {"Zn": 8.7, "W": 8.9, "O": 12.0}}, "ground_state": {"method": "r²SCAN", "program": "our DFT code", "energy_above_hull_meV_per_atom": 0, "magnetic_order": "none"}, "notes_on_the_results": {"notes": ["The remaining notes are on the crystal's structure and ground state.", "Learned potentials relaxed some other structures of this formula and put them higher, and DFT didn't calculate them, so one may still be lower."]}, "run_times": {"this_property": ["Our DFT code, r²SCAN single point with Bader charges (12 atoms, 300 k-points): 12 s on 4 vCPUs (AMD EPYC)."]}}